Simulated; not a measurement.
{"material": "amorphous Hf₅₁Ti₂₈Si₁₄La₇ oxide", "family": "amorphous high-κ oxides", "design": {"base": "Hf", "second": "Si", "second_percent": 14, "third": "La", "third_percent": 7, "fourth": "Ti", "fourth_percent": 28, "nitrogen": 0}, "nominal_atomic_percent": {"Hf": 17.2, "La": 2.36, "O": 66.27, "Si": 4.72, "Ti": 9.44}, "method": "One cell of this glass, which learned potentials quenched from the melt and DFT then relaxed. One cell's values scatter about the glass's. Springs kept the hot anions from pairing. So fast a quench leaves more disorder than a real glass has, and the composition may really crystallise or unmix. VASP then calculated the cells in r²SCAN+rVV10 at one k-point, without spin. A cell counts as relaxed if no force is over 0.15 eV/Å. A learned potential proposes how the ions follow a strain or a field, and directions in which it slides are pinned. That can leave one cell's modulus a fifth too high. The moduli are Voigt's averages, an upper bound. Neighbours are counted within 1.32 times the cation's usual distance to its three nearest anions, and their means are over the cations. The mean bond length averages each kind of bond's median. The formation energy is from the elements' crystals and molecules, whose runs had their own cutoff and k-meshes, with no correction. The electrons' responses are plain r²SCAN's. The spectrum is of independent electrons on a finer mesh, with the empty bands raised by HSE06's shift. Tauc's line is fitted where α is 30,000 to 200,000 per cm, and no gap is given where it ends well below the cells' lowest transitions. The index is at 633 nm, from ε∞ in a finite field, with that spectrum's dispersion.", "check_against_measurements": {"summary": "Against measurements on dense films and bulk glasses of oxides and oxynitrides, this method's mean error, and its root-mean-square error in a change, were: density 1% low and 5% (45 cases); Young's modulus 18% low and 21% (29 cases); index 1% high and 3% (34 cases); dielectric constant κ 3% low and 37% (76 cases); Tauc gap 13% low and 23% (31 cases, and 1 with no value). Over amorphous materials of all sorts, they were 1% high and 2% for 50 bond lengths, and 1% high and 13% for 53 coordination numbers. No formation energy or thermal conductivity was compared.", "properties": {"density": {"bar": "met", "least_change_taken_as_resolved": "12%"}, "Young's modulus": {"bar": "missed, with an error in a change of 21% (23% among films), against a bar of 11% and 64% for predicting no change", "least_change_taken_as_resolved": "26%"}, "refractive index": {"bar": "missed, with an error in a change of 4.1% among films, against a bar of 3.5% and 19% for predicting no change", "least_change_taken_as_resolved": "7%"}, "dielectric constant κ": {"bar": "missed, with an error in a change of 37% (45% among films), against a bar of 15% and 90% for predicting no change", "least_change_taken_as_resolved": "57%"}, "Tauc gap": {"bar": "missed, with an error in a change of 23%, against a bar of 9% and 39% for predicting no change", "least_change_taken_as_resolved": "26%"}, "mean bond length": {"bar": "missed, with an error in a change of 2.7% among films, against a bar of 2% and 22% for predicting no change", "least_change_taken_as_resolved": "4%"}, "mean coordination number": {"bar": "missed, with an error in a change of 13% (15% among films), against a bar of 10% and 69% for predicting no change", "least_change_taken_as_resolved": "17%"}}}, "atoms_in_the_cell": {"Hf": 17, "La": 2, "O": 65, "Si": 5, "Ti": 9}, "density_g_per_cm3": 6.835, "youngs_modulus_gpa": 137.025, "mean_coordination": 5.97, "mean_bond_length_angstrom": 2.044, "formation_energy_ev_per_atom": -3.491, "static_dielectric_constant": 17.806, "refractive_index": 2.078, "tauc_gap_ev": 4.543, "bulk_modulus_gpa": 108.217, "shear_modulus_gpa": 53.153, "electronic_dielectric_constant": 4.169, "hse06_gap_between_levels_at_gamma_ev": 4.36, "failures": [], "structure_from_the_learned_potential": {"cubic_cell_side_angstrom": 10.656, "positions_angstrom": {"Hf": [[4.242, 3.592, 2.495], [2.937, 1.406, 10.471], [7.689, 0.134, 0.45], [5.616, 3.361, 10.096], [9.986, 0.488, 5.593], [5.839, 8.153, 9.995], [0.915, 4.224, 0.578], [5.825, 0.263, 8.74], [0.146, 1.411, 9.259], [6.913, 2.237, 3.729], [8.953, 7.76, 5.433], [9.514, 7.412, 1.752], [1.537, 5.654, 3.988], [9.304, 9.241, 8.327], [9.253, 4.406, 5.265], [7.853, 5.851, 8.538], [1.504, 8.693, 3.823]], "La": [[3.52, 0.806, 5.855], [4.613, 7.828, 6.532]], "O": [[8.196, 0.722, 4.573], [2.715, 9.325, 6.707], [2.11, 0.32, 8.82], [8.751, 3.399, 3.431], [4.378, 4.7, 9.035], [9.548, 10.629, 10.099], [4.166, 2.915, 6.536], [4.161, 6.88, 10.542], [3.43, 5.531, 2.839], [8.605, 7.98, 3.505], [9.895, 5.913, 8.993], [1.035, 0.75, 0.432], [1.511, 3.972, 2.453], [9.32, 2.626, 8.86], [1.967, 5.592, 9.981], [8.122, 5.904, 2.016], [0.003, 9.176, 5.001], [3.049, 6.993, 8.146], [4.483, 1.718, 9.168], [1.822, 8.618, 10.397], [5.599, 5.073, 1.155], [10.352, 0.295, 7.61], [8.58, 7.444, 7.449], [0.729, 3.962, 4.892], [3.718, 3.167, 0.597], [9.895, 8.218, 10.502], [10.622, 5.965, 0.752], [5.859, 4.228, 3.712], [1.496, 2.85, 9.795], [5.648, 6.899, 3.564], [0.514, 8.34, 8.273], [2.436, 7.198, 4.822], [1.239, 1.243, 5.302], [8.647, 4.617, 7.134], [8.671, 9.67, 6.4], [6.776, 8.742, 5.023], [7.452, 4.405, 10.346], [7.257, 1.05, 7.357], [8.195, 1.406, 1.986], [6.553, 3.739, 8.195], [5.723, 2.321, 2.123], [4.355, 9.207, 8.899], [0.283, 9.224, 2.159], [9.97, 3.083, 0.95], [10.287, 6.178, 5.209], [6.083, 6.962, 8.287], [3.525, 0.283, 1.349], [5.291, 5.585, 5.822], [7.407, 9.455, 9.109], [5.507, 9.843, 2.885], [7.737, 5.883, 4.909], [2.981, 10.141, 3.818], [5.369, 10.168, 6.832], [7.461, 6.828, 10.409], [5.708, 1.009, 4.779], [6.874, 1.664, 9.988], [5.879, 7.766, 1.405], [3.377, 8.339, 2.222], [0.608, 6.974, 2.94], [7.019, 3.234, 5.658], [10.62, 1.607, 3.108], [3.198, 2.482, 3.818], [5.815, 10.117, 0.075], [9.489, 2.458, 6.104], [7.97, 9.108, 1.548]], "Si": [[3.935, 9.902, 2.488], [6.201, 5.644, 4.44], [9.448, 2.401, 2.297], [3.436, 5.969, 9.343], [7.158, 5.563, 0.797]], "Ti": [[5.546, 3.888, 6.629], [1.356, 2.503, 3.96], [2.416, 9.136, 8.459], [8.2, 2.696, 7.492], [6.876, 10.519, 5.715], [4.371, 6.807, 1.822], [6.785, 8.505, 2.972], [0.47, 6.918, 9.659], [0.525, 9.628, 0.447]]}}, "structure_relaxed_by_dft": {"cubic_cell_side_angstrom": 10.615, "positions_angstrom": {"Hf": [[4.13, 3.63, 2.515], [2.883, 1.441, 10.443], [7.699, 0.097, 0.405], [5.726, 3.287, 10.214], [9.919, 0.477, 5.497], [5.821, 8.119, 9.935], [1.082, 4.153, 0.612], [5.798, 0.267, 8.684], [0.141, 1.398, 9.175], [6.841, 2.231, 3.589], [8.886, 7.734, 5.401], [9.553, 7.363, 1.757], [1.445, 5.636, 4.089], [9.28, 9.191, 8.259], [9.186, 4.352, 5.236], [7.814, 5.795, 8.506], [1.544, 8.67, 3.844]], "La": [[3.475, 0.832, 5.859], [4.576, 7.779, 6.448]], "O": [[8.106, 0.744, 4.486], [2.674, 9.268, 6.655], [2.131, 0.331, 8.752], [8.683, 3.394, 3.379], [4.426, 4.612, 9.179], [9.536, 10.541, 10.025], [4.187, 2.867, 6.64], [4.139, 6.882, 10.508], [3.37, 5.524, 2.793], [8.592, 7.978, 3.475], [9.848, 5.849, 8.978], [1.018, 0.751, 0.407], [1.323, 4.029, 2.636], [9.282, 2.626, 8.828], [1.988, 5.535, 9.913], [8.113, 5.914, 2.028], [10.603, 9.12, 4.984], [3.115, 6.908, 8.103], [4.523, 1.74, 9.304], [1.87, 8.611, 10.36], [5.571, 5.103, 1.153], [10.288, 0.278, 7.534], [8.566, 7.401, 7.425], [0.719, 3.925, 5.062], [3.191, 3.257, 0.788], [9.892, 8.149, 10.475], [0.076, 5.918, 0.778], [5.838, 4.179, 3.636], [1.458, 2.838, 9.647], [5.612, 6.853, 3.536], [0.536, 8.299, 8.259], [2.469, 7.166, 4.834], [1.218, 1.219, 5.321], [8.621, 4.587, 7.095], [8.583, 9.647, 6.336], [6.736, 8.701, 4.973], [7.502, 4.358, 10.388], [7.182, 1.055, 7.267], [8.143, 1.422, 1.932], [6.587, 3.742, 8.21], [5.667, 2.488, 1.78], [4.357, 9.178, 8.827], [0.341, 9.215, 2.165], [10.053, 3.019, 0.951], [10.225, 6.139, 5.159], [6.066, 6.914, 8.219], [3.529, 0.337, 1.358], [5.235, 5.507, 5.766], [7.375, 9.435, 9.04], [5.547, 9.849, 2.824], [7.691, 5.862, 4.885], [3.027, 10.127, 3.83], [5.321, 10.142, 6.758], [7.425, 6.79, 10.348], [5.633, 1.068, 4.678], [6.955, 1.627, 9.878], [5.872, 7.747, 1.387], [3.381, 8.342, 2.224], [0.628, 6.985, 2.972], [6.98, 3.238, 5.59], [10.52, 1.578, 3.194], [3.161, 2.521, 3.866], [5.807, 10.076, 0.051], [9.408, 2.416, 6.055], [7.977, 9.047, 1.504]], "Si": [[3.955, 9.9, 2.479], [6.164, 5.589, 4.403], [9.427, 2.388, 2.278], [3.478, 5.904, 9.326], [7.141, 5.559, 0.817]], "Ti": [[5.564, 3.858, 6.652], [1.311, 2.538, 4.021], [2.418, 9.105, 8.419], [8.168, 2.664, 7.473], [6.811, 10.499, 5.636], [4.351, 6.794, 1.814], [6.79, 8.462, 2.93], [0.478, 6.827, 9.629], [0.547, 9.579, 0.441]]}}, "run_times": ["melt and quench on the learned potential PET-MAD-S 1.6 (with VASP's single points, to correct its pressure), 6 runs (98 to 101 atoms): 7,170 to 8,062 s each on 4 vCPUs (AMD EPYC).", "r²SCAN+rVV10 relaxation in VASP, 6 runs (98 to 101 atoms): 561 to 4,662 s each on 16 vCPUs (AMD EPYC, Intel Xeon).", "r²SCAN response to a field in VASP, 4 runs (98 to 101 atoms): 1,902 to 3,311 s each on 16 vCPUs (AMD EPYC).", "r²SCAN+rVV10 force constants in VASP, 4 runs (98 to 101 atoms): 946 to 2,301 s each on 16 vCPUs (AMD EPYC).", "r²SCAN+rVV10 elastic constants in VASP, 6 runs (98 to 101 atoms): 1,096 to 1,703 s each on 16 vCPUs (AMD EPYC, Intel Xeon).", "HSE06 levels in VASP, 4 runs (98 to 101 atoms): 229 to 622 s each on 16 vCPUs (AMD EPYC, Intel Xeon).", "r²SCAN optical spectrum in VASP, 4 runs (98 to 101 atoms): 823 to 1,184 s each on 16 vCPUs (AMD EPYC, Intel Xeon)."]}